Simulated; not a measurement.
{"formula": "Mg12In5Bi2", "space_group": "C2/m", "property": "plasma frequency and Fermi velocity", "method": {"name": "r²SCAN", "program": "The DFT code and BoltzTraP2 26.3.1", "known_error": "In our tests on 28 metals, its plasma frequencies missed the measured ones by 13% in the median and were mostly too high, most of all in the magnets Fe and FeSn, at 1.7 and 2.6 times the measured."}, "notes": ["BoltzTraP2 interpolated the bands from 7811 irreducible k-points. The sums over the Fermi surface are at 300 K, without spin–orbit coupling. The plasma frequency is Drude's, unscreened. All electrons are taken to have one mean free path λ, which isn't calculated. Correlations that make electrons heavier are left out."], "values": {"plasma_frequency_eV": 3.71, "rms_fermi_velocity_1e5_m_per_s": 5.69, "resistivity_times_mean_free_path_1e-16_ohm_m2": 22.0, "lowest_plasma_frequency_eV": 3.52, "highest_plasma_frequency_eV": 4.06, "resistivity_times_mean_free_path_along_best_axis_1e-16_ohm_m2": 18.9, "resistivity_times_mean_free_path_along_worst_axis_1e-16_ohm_m2": 24.2}, "structure": {"cell": {"a": 14.352, "b": 9.171, "c": 7.055, "beta": 94.32}, "sites": [["Mg", "4i", 0.1347, 0, 0.3832], ["Mg", "4i", 0.4605, 0, 0.234], ["Mg", "8j", 0.1057, 0.2765, 0.097], ["Mg", "8j", 0.1954, 0.2616, 0.6906], ["In", "2a", 0, 0, 0], ["In", "4i", 0.2404, 0, 0.0257], ["In", "4i", 0.3132, 0, 0.6252], ["Bi", "4h", 0, 0.2332, 0.5]], "relaxed_in": "r²SCAN", "starting_structure": "a calculated one from the Alexandria database"}, "ground_state": {"method": "r²SCAN", "program": "dft", "energy_above_hull_meV_per_atom": 108, "magnetic_order": "none"}, "notes_on_the_results": {"notes": ["The plasma frequency is 4.06 eV at 6° from the normal to the bc plane and 3.52 across that direction, with a root mean square of 3.71. On their own k-mesh, these sums have 0.40 states per eV and atom at the Fermi level.", "The resistivity times λ is 18.9 × 10⁻¹⁶ Ω m² at 6° from the normal to the bc plane, 23.7 along b and 24.2 at 6° from c, with a harmonic mean of 22.0."]}, "run_times": {"this_property": ["r²SCAN single point with band energies, 16 runs (19 atoms, 105 k-points): from 27 s (bands at 57 k-points) to 4.0 min (bands at 1,563 k-points) on 16 vCPUs (Intel Xeon), summing to 35 min.", "BoltzTraP2, band interpolation and Boltzmann transport, 5 runs (19 atoms): from 2 s (9 bands, 57 irreducible k-points) to 37 s (10 bands, 2,654 irreducible k-points) on 4 vCPUs (AMD EPYC), summing to 56 s.", "BoltzTraP2, band interpolation and Boltzmann transport (19 atoms, 10 bands, 7,811 irreducible k-points): 4.6 min on 32 vCPUs (AMD EPYC).", "Together these used 12 vCPU-hours."]}}